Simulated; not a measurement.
{"formula": "CrB2", "space_group": "P6/mmm", "property": "relaxed structure and ground state", "method": {"name": "r²SCANh", "program": "dft", "in_general": "The crystal is relaxed with density functional theory in a plane-wave PAW code, using r²SCANh, a hybrid of r²SCAN with a tenth of exact exchange, with spin. DFT starts from a learned potential's guess (PET-MAD or PET-OMat) where that lies near the starting structure, and from the starting structure too where the guess goes far. A few collinear magnetic orders are tried wherever a moment survives, and the relaxation keeps the starting symmetry unless such an order lowers it. All this is at 0 K, for perfectly ordered crystals, without zero-point energy, spin–orbit coupling, a Hubbard U or long-range dispersion forces. Here r²SCAN relaxes each crystal first and searches its magnetic orders. r²SCANh then relaxes it again on a coarser k-mesh, and its energy is corrected to the usual mesh by the change that r²SCAN shows between the two. That leaves an error of about 2 meV per atom in an insulator, and up to 20 in a metal. Where both functionals give a crystal no moments and a gap of over 0.15 eV, and r²SCAN shows that the coarser mesh displaces its structure, that is corrected in the same way.", "caveats": ["In a magnetic alloy or element, r²SCANh has several states of the d orbitals, and one of lower symmetry may lie below this one. In our tests in HSE06 one did in four of eight such metals, by 0.04 to 0.21 eV per atom. Opposed spins can themselves lower the symmetry and reach such a state, so the difference between the two orders may be off by as much."]}, "notes": ["In a magnetic alloy or element, r²SCANh has several states of the d orbitals, and one of lower symmetry may lie below this one. In our tests in HSE06 one did in four of eight such metals, by 0.04 to 0.21 eV per atom. Opposed spins can themselves lower the symmetry and reach such a state, so the difference between the two orders may be off by as much.", "r²SCANh began from r²SCAN's result, and ran on a coarser k-mesh. Its energy is corrected to the usual mesh by the change that r²SCAN shows between the two, which in a metal leaves it uncertain by 5 to 20 meV per atom."], "structure": {"cell": {"a": 2.973, "c": 3.107}, "sites": [["Cr", "1a", 0, 0, 0], ["B", "2d", "1/3", "2/3", 0.5]], "relaxed_in": "r²SCANh", "starting_structure": "a measured one from the Crystallography Open Database", "before_relaxation": {"space_group": "P6/mmm", "cell": {"a": 2.97, "c": 3.07}, "sites": [["Cr", "1a", 0, 0, 0], ["B", "2d", "1/3", "2/3", 0.5]]}}, "values": {"volume_Å3_per_atom": 7.93, "density_g_per_cm3": 5.14, "formation_energy_eV_per_atom": -0.3, "band_gap_eV": 0.0, "magnetic_order": "antiferromagnetic", "net_spin_moment_μB_per_formula_unit": 0.0, "largest_atomic_spin_moment_μB": 2.29}, "measured": ["Measured at an unlisted temperature: a = 2.970 Å and c = 3.070 Å (Post et al., Acta Metallurgica, 1954; COD 1510641). The relaxed volume is 1.4% larger."], "notes_on_the_results": {"notes": ["Relaxed CrB₂: space group P6/mmm, 3 atoms in the primitive cell, 7.93 Å³ per atom, 5.14 g/cm³", "Neighbours: Cr has 12 B at 2.32 Å and 6 Cr at 2.97 Å. B has 3 B at 1.72 Å and 6 Cr at 2.32 Å.", "Formation energy: −0.300 eV per atom, from antiferromagnetic bcc Cr (space group Im-3m) and α-rhombohedral B (space group R-3m).", "Magnetism: antiferromagnetic, with no net moment. Spins are opposed in 2/3 of the Cr–Cr pairs at 2.97 Å and in none at 3.11 Å. The spins form alternating (100) layers, 2.6 Å apart. The moments within atomic spheres, whose radii are about 0.4 of each atom's shortest bond and so grow with it, are Cr ±2.29 μB. r²SCAN searched the magnetic orders from 13 collinear starts, and its best with opposed spins was then relaxed in r²SCANh, as were parallel spins. In r²SCANh it lies 2.4 meV per Cr below them, give or take 60 on these k-meshes, which is too little to rank them. In r²SCAN itself, the best order with opposed spins lies 28 meV per Cr below parallel spins.", "This order strains the crystal by up to 0.3%, which is averaged out in the structure above.", "r²SCAN had relaxed the crystal to 7.82 Å³ per atom.", "Band gap (r²SCANh): none, so it is a metal."]}, "run_times": {"this_calculation": ["r²SCAN single point, 23 runs: from 2 s (3 atoms, 8×8×8 k-mesh, spin-polarised) to 44 s (6 atoms, 1,848 k-points, spin-polarised) on 4 vCPUs (Intel Xeon), summing to 5.2 min.", "r²SCAN relaxation, 2 runs (spin-polarised): 26 s (3 atoms, 1,911 k-points, 8 steps) and 82 s (6 atoms, 882 k-points, 5 steps) on 4 vCPUs (Intel Xeon).", "r²SCAN relaxation, 3 runs (spin-polarised): from 18 s (6 atoms, 800 k-points, 5 steps) to 27 s (3 atoms, 22×22×22 k-mesh, 5 steps) on 16 vCPUs, summing to 67 s.", "r²SCANh single point, 6 runs (spin-polarised): from 57 s (3 atoms, 1,080 k-points) to 2.7 min (6 atoms, 540 k-points) on 16 vCPUs (AMD EPYC), summing to 8.4 min.", "r²SCANh relaxation, 2 runs (spin-polarised): 2.9 min (3 atoms, 1,080 k-points, 5 steps) and 11 min (6 atoms, 540 k-points, 6 steps) on 16 vCPUs (AMD EPYC).", "Together these used 6.8 vCPU-hours."]}}